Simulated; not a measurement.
{"formula": "Sr2Bi3", "space_group": "Immm", "property": "optical response and colour of a metal", "method": {"name": "r²SCAN+rVV10", "program": "dft", "known_error": "In our tests on 21 metals, its reflectance near 633 nm missed the measured one by 4 percentage points in the median, but by 19 to 28 in copper, TiN and AuAl₂, and in an earlier test by 38 in VN."}, "notes": ["The spectrum is that of independent particles, without local fields or spin–orbit coupling. The free electrons' damping isn't calculated, but taken as 0.1 eV. The transitions between bands are smeared by 0.1 eV, and their lifetimes, which would smooth peaks and dips, are left out.", "A reflectance is a flat surface's at normal incidence, and the colour is that of its mirror reflection in daylight. They and ε are means over polarisations. The film is free-standing and has that mean ε, and the sunlight is AM1.5G. The sphere is far smaller than the wavelength, and a value for a range is a mean over photon energy.", "The lowest plasmon is taken as the first energy at which ε₁ rises through zero with an ε₂ under 2, or under 5 if that zero is sharp. The strongest peak of energy loss can lie far higher. Over 8 eV ε₁ often grazes zero, so the plasmon can be many eV wide, and another zero could have counted. Its energy hasn't been tested against measurement."], "caution": "The crystal's structure or ground state is in some doubt; see the notes after the results.", "structure": {"cell": {"a": 4.574, "b": 7.99, "c": 9.587}, "sites": [["Sr", "4i", 0, 0, 0.2754], ["Bi", "2b", 0, 0.5, 0.5], ["Bi", "4g", 0, 0.2976, 0]], "relaxed_in": "r²SCAN+rVV10", "starting_structure": "a calculated one from the Alexandria database"}, "values": {"unscreened_plasma_energy_of_free_electrons_eV": 4.44, "least_unscreened_plasma_energy_over_polarisations_eV": 1.22, "polarisation_of_plasmon_and_onset": "along b", "lowest_plasmon_eV": 10.83, "interband_onset_eV": null, "reflectance_percent": {"450 nm": 52, "550 nm": 54, "633 nm": 52, "650 nm": 50}, "permittivity_at_633_nm": {"ε1": 3.4, "ε2": 15}, "interband_ε2": {"0.5 eV": 2.8, "0.75 eV": 4.9, "1 eV": 7.7, "1.25 eV": 9.2, "1.5 eV": 10, "2 eV": 15, "3 eV": 13, "5 eV": 6.9}, "colour_CIELAB": {"L*": 78, "a*": -3, "b*": 1, "C*": 3}, "sunlight_absorbed_by_an_opaque_piece_percent": 50, "daylight_through_a_10_nm_film_percent": 30, "width_of_hyperbolic_range_eV": 0.67, "absorption_of_a_small_sphere_in_water_um2_per_um3": {"400 to 700 nm": 12, "700 to 1350 nm": 3.4}, "mean_interband_ε2_from_800_to_2500_nm": 7.2}, "ground_state": {"method": "r²SCAN+rVV10", "program": "dft", "energy_above_hull_meV_per_atom": 9, "magnetic_order": "none"}, "notes_on_the_results": {"notes": ["The free electrons' plasma energy is 4.44 eV (3.3 along a, 6.9 along b and 1.2 along c). The plasmon is given for light polarised along b, where the crystal conducts best. That polarisation's ε₁ first rises through zero at 1.54 eV, but with an ε₂ of 19 that is too damped to count as a plasmon. The lowest zero that is sharp, or has little loss, is the plasmon at 10.83 eV.", "Up to 8 eV, the mean ε₂ of the transitions between bands has a local peak of 18 at 1.8 eV. For light polarised along b, the ε₂ of the transitions between bands is already over 1 at 0.3 eV, the lowest energy that is looked at, so no onset is given. A clear window, in which it stays under 1 just above the plasmon, is looked for only where the plasmon lies under 5 eV.", "At 633 nm, by axis, ε is 16 + 20i along a, −19 + 23i along b and 13 + 2.3i along c. Depending on the polarisation, it reflects 49% along a, 74% along b and 32% along c, a contrast of 42 points.", "The absorption of a small sphere of it in water has no strong, clear peak between 0.5 and 5 eV, but rises to 79 μm² per μm³ by 5 eV. The sphere's plasmon needs ε₁ near −3.5 and a small ε₂.", "From 0.53 eV to 1.20 eV the crystal is hyperbolic: ε₁ is negative for one polarisation and positive for another, and in both larger in size than ε₂. The loss matters least at 0.66 eV, where ε is −2.8 + 5.9i along a, −83 + 24i along b and 5.1 + 1.4i along c. Its lower end is set by the positive ε₁, and just beyond it ε is 2.0 + 2.3i along c. Its upper end is set by the negative ε₁, and just beyond it ε is −17 + 17i along b. The next widest such range is from 2.12 to 2.59 eV.", "The remaining notes are on the crystal's structure and ground state.", "The crystal lies 9 meV per atom above another structure of this formula, a measured one (COD 4002360) in space group Pnna."]}, "run_times": {"this_property": ["r²SCAN+rVV10 single point with independent-particle optics (5 atoms, 360 k-points, 90 bands, k·p interpolation between the k-points): 48 s on 4 vCPUs (AMD EPYC)."]}}